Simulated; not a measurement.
{"formula": "Ta2AlC", "space_group": "P6_3/mmc", "property": "phonon-limited electrical resistivity", "method": {"name": "Harmonic phonons and their coupling to the electrons by linear response in r²SCAN, without spin–orbit coupling, and then the Boltzmann equation, whose result our own script scales to the converged plasma energy", "program": "dft", "known_error": "In our tests it gave 0.35 to 1.6 times the measured resistivities of 37 compounds, and typically 0.85 times."}, "notes": ["The mesh of phonons stands for a supercell 12 Å wide. The electrons' smearing of 0.4 eV, with which the phonons were calculated, can hide a weak charge-density wave. For the sums over the Fermi surface, the phonons and their coupling were interpolated onto a much denser mesh.", "The resistivity that is given without an axis is the inverse of the conductivity's mean over directions, the mean free path is a mean too, and the plasma energy a root mean square.", "Spin–orbit coupling is left out, which may matter with Ta.", "In our tests on 20 superconductors, λ in r²SCAN was typically 1.5 times the value inferred from experiment."], "structure": {"cell": {"a": 3.075, "c": 13.932}, "sites": [["Ta", "4f", "1/3", "2/3", 0.5904], ["Al", "2c", "1/3", "2/3", 0.25], ["C", "2a", 0, 0, 0]], "relaxed_in": "r²SCAN", "starting_structure": "a calculated one from the Materials Project"}, "values": {"resistivity_300K_microohm_cm": 13, "resistivity_by_axis_300K_microohm_cm": {"a": 9.7, "c": 53}, "resistivity_rise_300K_percent_per_K": 0.41, "resistivity_77K_microohm_cm": 1.7, "resistivity_of_8nm_wire_along_best_of_three_axes_300K_microohm_cm": 18, "current_weighted_mean_free_path_300K_nm": 11, "drude_lifetime_300K_fs": 15, "electronic_thermal_conductivity_by_wiedemann_franz_300K_W_per_m_K": 55, "plasma_energy_eV": 5.0, "plasma_energy_by_axis_eV": {"a": 5.9, "c": 2.5}, "root_mean_square_fermi_speed_1e6_m_per_s": 0.67, "states_of_both_spins_at_fermi_level_per_eV_per_atom": 0.31, "electron_phonon_coupling_lambda": 0.31, "transport_electron_phonon_coupling": 0.33, "phonon_energy_below_which_half_of_the_transport_coupling_lies_meV": 19, "phonon_energy_below_which_half_of_the_resistivity_at_77K_lies_meV": 17}, "measured": ["Measured: resistivity 23 μΩ cm (273 K).", "Measured: resistivity 25.6 μΩ cm (ceramic)."], "ground_state": {"method": "r²SCAN", "program": "dft", "energy_above_hull_meV_per_atom": 5, "magnetic_order": "none"}, "notes_on_the_results": {"notes": ["In μΩ cm, the resistivity is 1207 times the transport coupling, λ_tr, over the square of the plasma energy in eV, times 0.86 for how fully 300 K excites the phonons, and times 0.98 for the rest: the current favours the states that scatter least, and the bands change within kT of the Fermi level. The rise with temperature and the value at 77 K are by Ziman's formula, which at 77 K lay 10 to 80% above the full Boltzmann equation in our tests.", "The wire is a square one along a, the best of three directions at right angles, whose walls scatter every electron diffusely. Wires in other directions may differ: in our two tests on cubic metals, they gave up to 7% more in NiAl, and about twice as much in ReO₃.", "The mean free path isn't scaled to the converged plasma energy, and its convergence with the mesh for the Fermi surface wasn't checked. With an eighth of the points on the mesh for the Fermi surface, the resistivity comes out 2% higher, and changes by up to 2% along single directions, and the wire's differs by 1%. The full mesh's density of states is within 3% of the converged one. The phonons' own mesh wasn't refined. At q = (0, 0, 0.5) and q = (0.5, 0, 0.5) in the reciprocal axes of the cell that is given, where a distortion would double the primitive cell, the phonons are merely interpolated, so an instability there could be missed."]}, "run_times": {"this_property": ["r²SCAN single point, 2 runs (8 atoms): 6 s (128 k-points) and 8 s (1,024 k-points) on 4 vCPUs (AMD EPYC).", "r²SCAN relaxation (8 atoms, 432 k-points, 4 steps): 12 s on 4 vCPUs (AMD EPYC).", "r²SCAN relaxation (8 atoms, 1,024 k-points, 4 steps): 7 s on 16 vCPUs (AMD EPYC).", "r²SCAN DFPT electron–phonon coupling with its ground state, Boltzmann resistivity and Eliashberg equations (8 atoms, 432 k-points, 16-point q-mesh, 8,192-point fine k- and q-mesh): 20 min on 60 vCPUs (Intel Xeon).", "Together these used 20 vCPU-hours."]}}